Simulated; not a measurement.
{"formula": "Tb3O2(SeO3)2Cl", "space_group": "Pnma", "property": "elastic stiffness", "method": {"name": "r²SCAN, from the stresses under strains of about 1% with the atoms relaxed, at 0 K", "program": "our DFT code", "known_error": "In our tests of r²SCAN on semiconductors and insulators without moments, the bulk modulus was typically 6% from the measured one (167 crystals), and the shear modulus 4%, mostly too high (57)."}, "notes": ["The constants are the independent ones, in Voigt's notation, with x along a and y in the plane of a and b.", "The first three moduli are a polycrystal's, as Hill's means of Reuss's and Voigt's bounds, and they give the sound speeds and the Debye temperature. The hydrostatic bulk modulus is a single crystal's, in the limit of zero pressure. The minimum conductivity is Cahill's estimate of what vibrations alone would carry in the same solid fully disordered, at high temperature, and isn't the crystal's.", "An elastically stable crystal can still have unstable vibrations.", "With 4f held in the core, any softening from those electrons' order or their response to a strain is left out. In our tests on 19 such crystals of trivalent lanthanides, eight of them elements, the bulk modulus was typically 4% from the measured one.", "The remaining notes are on the crystal's structure and ground state.", "Tb is calculated as trivalent, with its 4f electrons held in the core, so their moment and levels are left out. Its PAW file is pslibrary's, regenerated with an added f projector that was set by agreement with VASP.", "Tb's filled 4f level can really lie above the anions' bands, and narrow the gap greatly.", "The gap in r²SCAN is usually too narrow, unless a real 4f level lies inside it."], "values": {"bulk_modulus_GPa": 77.8, "shear_modulus_GPa": 35.1, "young_modulus_GPa": 91.6, "poisson_ratio": 0.3, "elastically_stable": true, "elastic_constants_GPa": {"C11": 134, "C12": 69.3, "C13": 34.5, "C22": 136, "C23": 76.7, "C33": 101, "C44": 49.4, "C55": 27.1, "C66": 50.3}, "density_g_per_cm3": 6.05, "hydrostatic_bulk_modulus_GPa": 74.2, "bulk_modulus_bounds_GPa": [74.2, 81.3], "shear_modulus_bounds_GPa": [32.2, 38.1], "universal_anisotropy_index": 1.0, "bulk_over_shear_modulus": 2.21, "young_moduli_along_x_y_z_GPa": [98.5, 62.7, 57.1], "linear_compressibilities_along_x_y_z_per_TPa": [5.34, 0.1, 8.04], "longitudinal_sound_speed_km_per_s": 4.54, "transverse_sound_speed_km_per_s": 2.41, "mean_sound_speed_km_per_s": 2.69, "debye_temperature_K": 320, "minimum_lattice_thermal_conductivity_W_per_m_K": 0.83}, "structure": {"cell": {"a": 5.337, "b": 15.293, "c": 10.73}, "sites": [["Tb", "4c", 0.0289, 0.25, 0.1417], ["Tb", "8d", 0.0105, 0.0761, 0.3663], ["Se", "8d", 0.0425, 0.5983, 0.1259], ["Cl", "4c", 0.0813, 0.25, 0.497], ["O", "8d", 0.1171, 0.0095, 0.8174], ["O", "8d", 0.1223, 0.1284, 0.0018], ["O", "8d", 0.1967, 0.05, 0.5605], ["O", "8d", 0.2304, 0.6582, 0.7515]], "relaxed_in": "r²SCAN", "starting_structure": "a calculated one from the Materials Project"}, "ground_state": {"method": "r²SCAN", "program": "our DFT code", "energy_above_hull_meV_per_atom": 0, "magnetic_order_without_4f_moments": "none"}, "run_times": {"this_property": ["Our DFT code, r²SCAN relaxation in a fixed cell for the elastic constants, 7 runs (56 atoms, 30 k-points): from 50 s (4 steps) to 2.8 min (6 steps) on 16 vCPUs, summing to 10 min."]}}